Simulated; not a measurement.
{"property": "XPS core-level shifts at a defect", "host": "wurtzite GaN", "formula": "GaN", "space_group": "P6_3mc", "defect": "Hf on a site of Ga", "symbol": "Hf_Ga(+1)", "charge": 1, "series": ["Core-level shifts of the host's atoms around a guest on a site of Ga in wurtzite GaN"], "method": "Every value is calculated by DFT, and not measured, in the plane-wave PAW program VASP 6.6.1. The cell has 156 sites, on a lattice from r²SCAN in our DFT code, with one mean-value k-point, a cutoff of 410 eV, a finer grid for the density than usual and the PAW files Ga_d_GW, Hf_sv_GW and N. The start is the lowest state of this charge in an earlier search of many sites, shapes and spins, in r²SCAN and HSE06. Its relaxation is in the meta-GGA r²SCAN, as a closed shell. That state's bonds, charges and core levels are used to choose at most three atoms, within 5.5 Å of the defect. On that structure, r²SCAN, the screened hybrid HSE06 and the GGA PBEsol give each one's binding energy as the difference of two total energies (ΔSCF), without and with a whole core hole. Its electron leaves the cell, the valence electrons relax, and the atoms and the other core electrons are held. The hole has no spin, and there is no spin–orbit coupling. Such an energy holds a constant of the PAW file, so only its shift is given, from a reference in the same supercell. Our own code aligns each cell with the perfect one by its far atoms' core levels, and takes out the potential of a charged defect's images, as Kumagai and Oba's point charges (Phys. Rev. B 89, 195205) in the crystal's calculated static permittivity. Bader charges are from critic2, with the smooth valence density summed in the whole density's basins, so they can differ from all-electron ones. The warm-ups start from neutral atoms' density, which in a charged cell draws a harmless warning from VASP's mixer (BRMIX).", "definitions": "A positive shift is to a higher binding energy. It's that between two peaks of one sample, with one Fermi level, in the limit of few defects. A defect that moves the Fermi level also moves all the peaks together, which isn't counted. A charged defect's own potential is counted, with no screening by free carriers or by a nearby defect of the other sign. The initial-state part is from the Kohn–Sham core level in the ground state, and the screening part is the rest, which is negative where the electrons screen the hole better than at the reference. The final state is the one that an SCF with a closed shell reached, and there are no satellites, widths or intensities. Few atoms lie beside a dilute defect, so a shift doesn't show that its peak could be seen. A small v is a vacancy.", "lab_check": "This method missed its lab check, whose mark was a mean miss of 25%. On 36 shifts of a host's atom with one or two known bonds changed, r²SCAN's mean miss was 0.63 eV, or 56% of the measured shifts' mean size (59% in HSE06 and 52% in PBEsol). Of the 34 that were measured at 0.3 eV or more, it gave 33 the right sign and 1 almost no shift, but it gave the smaller shift of Si–H in silicon the wrong sign. All are lines of O, C, Si, Ge or As, so no metal's line was checked, and none was measured at a lone defect in a bulk crystal. They are of the same bond at a surface, at an interface or in a film, where its strain, screening and charge differ. Our shift was too large in 13 of the 14 where our defect was charged (mostly O–H), and too small in 15 of the 22 where it was neutral. On 6 shifts between two forms of a guest, mostly in heavily doped or implanted samples, r²SCAN's mean miss was 2.55 eV (89%), with every sign right. Most of that miss is from two shifts in SiO₂ between forms of opposite charge, which it made about 2.5 times too large.", "known_error": "In our tests in r²SCAN, a cell about twice as large moved 35 shifts at 16 charged defects by a mean 0.02 eV (1.5% of their mean size) and at most 0.08, and 12 shifts at 6 neutral ones by a mean 0.04 eV (6%) and at most 0.15, at a deep defect in silicon. A cutoff of 600 eV with harder PAW files for the light elements moved 20 shifts by a mean 0.01 eV (0.7%). Like atoms' core levels in the perfect cells differ by up to 0.04 eV, and mostly by under 0.01, so a shift of under 0.1 eV means little. Searching 61 defects again, with three times the random moves, found a lower state at 7 of their 183 stable charges (4%).", "notes": ["Hf's own line isn't given, as this defect is the reference for Hf's other forms in this crystal."], "lines": [{"line": "N 1s", "atom": "N5", "which": "the N whose bonds the defect changes most, or one of several such, which is on or near a site of its own, 2.0 Å from the nearest part of the defect", "neighbours_in_r²SCAN": "3 Ga at 1.97 Å and 1 Hf at 2.04 Å", "Bader_charge_in_r²SCAN_e": -1.65, "against": "the line of N in the perfect crystal", "shift_eV": {"r²SCAN": 0.45, "HSE06": 0.48, "PBEsol": 0.42}, "agreement_between_methods": "The three methods agree on the sign. They span 0.06 eV, or 13% of their mean size.", "parts_in_r²SCAN_eV": {"initial_state": 0.44, "screening": 0.01}, "alignment_and_images_included_in_r²SCAN_eV": 0.39, "reference_sites_in_r²SCAN": [{"neighbours": "4 Ga at 1.95 Å", "Bader_charge_e": -1.61}]}, {"line": "Ga 2p", "atom": "Ga18", "which": "of the Ga at and around the defect, the one with the largest initial-state shift, which is on or near a site of its own, 3.3 Å from the nearest part of the defect", "neighbours_in_r²SCAN": "4 N at 1.94 to 1.97 Å", "Bader_charge_in_r²SCAN_e": 1.61, "against": "the line of Ga in the perfect crystal", "shift_eV": {"r²SCAN": 0.46, "HSE06": 0.48, "PBEsol": 0.45}, "agreement_between_methods": "The three methods agree on the sign. They span 0.03 eV, or 6% of their mean size.", "parts_in_r²SCAN_eV": {"initial_state": 0.49, "screening": -0.03}, "alignment_and_images_included_in_r²SCAN_eV": 0.38, "reference_sites_in_r²SCAN": [{"neighbours": "4 N at 1.95 Å", "Bader_charge_e": 1.61}]}], "structure_in_r²SCAN": {"shape": "One Hf lies on a 4-fold site of Ga, with 4 N at 2.03 to 2.04 Å.", "largest_force_eV_per_Å": 0.03, "triplet_above_the_closed_shell_at_this_structure_and_k_point_eV": 3.16, "nearest_and_most_shifted_atoms": {"columns": "atom, x, y and z (Å from the defect's middle), Bader charge (e), and initial-state shift (eV; Ga 2p and N 1s) from its own site in the perfect crystal, or for one of the defect's own atoms from its reference", "rows": ["Hf1 0.000 0.000 0.000 +2.26 –", "N2 1.679 -0.967 -0.622 -1.65 +0.37", "N3 -0.001 1.938 -0.621 -1.65 +0.37", "N4 -1.680 -0.966 -0.622 -1.65 +0.36", "N5 -0.001 0.000 2.042 -1.65 +0.44", "N6 0.001 0.001 -3.137 -1.63 +0.58", "Ga7 -1.629 -0.939 -2.595 +1.61 +0.48", "Ga8 1.630 -0.939 -2.595 +1.61 +0.48", "Ga9 0.000 1.882 -2.595 +1.61 +0.48", "Ga10 -1.622 -2.809 0.049 +1.61 +0.48", "Ga11 1.620 -2.810 0.050 +1.61 +0.47", "Ga12 1.627 2.807 0.050 +1.61 +0.47", "Ga13 -1.626 2.810 0.050 +1.61 +0.47", "Ga14 3.247 0.003 0.051 +1.61 +0.48", "Ga15 -3.248 0.003 0.050 +1.61 +0.47", "Ga16 1.622 -0.935 2.668 +1.61 +0.48", "Ga17 -1.624 -0.935 2.666 +1.61 +0.49", "Ga18 0.000 1.873 2.668 +1.61 +0.49"]}, "primitive_cell_Å": ["3.1839 0.0000 0.0000", "-1.5920 2.7574 0.0000", "0.0000 0.0000 5.1846"], "supercell_matrix": [[3, -1, 1], [-2, -3, 2], [1, -2, -2]], "nearest_image_Å": 12.6}, "run_times": ["r²SCAN relaxation in VASP, with core levels and a triplet's single point (156 atoms): 1,056 s on 16 vCPUs (AMD EPYC).", "r²SCAN relaxation of the perfect cell in VASP, with core levels (156 atoms): 701 s on 16 vCPUs (AMD EPYC).", "r²SCAN single point in VASP, and its Bader charges in critic2, 2 runs (156 atoms): 479 to 605 s each on 16 vCPUs (AMD EPYC).", "r²SCAN single points without a core hole and with each, in VASP, from a semilocal warm-up, 3 runs (156 atoms): 970 to 2,803 s each on 16 vCPUs (AMD EPYC).", "HSE06 single point without a core hole, in VASP, from a semilocal warm-up, 2 runs (156 atoms): 2,697 to 3,015 s each on 16 vCPUs (AMD EPYC).", "HSE06 single point with a core hole, in VASP, from a semilocal warm-up, 4 runs (156 atoms): 1,786 to 2,964 s each on 16 vCPUs (AMD EPYC, Intel Xeon).", "PBEsol single points without a core hole and with each, in VASP, from a semilocal warm-up, 3 runs (156 atoms): 486 to 947 s each on 16 vCPUs (AMD EPYC).", "PBEsol single point without a core hole, in VASP, from a semilocal warm-up (156 atoms): 181 s on 16 vCPUs (Intel Xeon)."]}